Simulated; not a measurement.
{"formula": "KB6", "space_group": "Pm-3m", "property": "electric field gradients and quadrupole couplings", "method": {"name": "r²SCAN", "program": "dft", "known_error": "In our tests on 74 crystals, 83 quadrupole couplings of various elements lay typically 10% from the measured ones, and within 25% four times in five, though small ones can be far off."}, "notes": ["The gradients are for atoms at rest. Vzz is the tensor's principal value of largest size. A coupling is the size of eQVzz/h, for the isotope's tabulated quadrupole moment Q (Stone, IAEA, INDC(NDS)-0833, 2021)."], "structure": {"cell": {"a": 4.211}, "sites": [["K", "1a", 0, 0, 0], ["B", "6f", 0.199, 0.5, 0.5]], "relaxed_in": "r²SCAN", "starting_structure": "a calculated one from the Materials Project"}, "values": {"sites": {"K": {"Vzz_1e21_V_per_m2": 0.0}, "B": {"Vzz_1e21_V_per_m2": -1.76, "asymmetry": 0.0, "Vzz_axis": "along ⟨100⟩ (towards a neighbouring B)", "isotope": "11B", "quadrupole_coupling_size_MHz": 1.73, "highest_NQR_line_MHz": 0.866}}}, "ground_state": {"method": "r²SCAN", "program": "dft", "energy_above_hull_meV_per_atom": 0, "magnetic_order": "none"}, "notes_on_the_results": {"notes": ["Among the atoms of B, Vzz lies along 3 different directions.", "By Löwdin's projections, B's p orbital along the axis of Vzz holds 0.96 electrons, and the two across it 0.73 each on average. These counts move charge from anions to cations, so they compare only between sites with like neighbours, and to about 0.03 electron. In our tests such counts followed large changes of a gradient, but not always those of about 10%."]}, "run_times": {"this_property": ["r²SCAN single point with electric field gradients, 2 runs (7 atoms): 5 s (2,916 k-points) and 6 s (5,324 k-points) on 4 vCPUs (AMD EPYC).", "r²SCAN single point (7 atoms, 1,372 k-points): 4 s on 4 vCPUs (AMD EPYC).", "Together these used 60 vCPU-seconds."]}}